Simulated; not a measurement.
{"formula": "HgCdS2", "space_group": "P3m1", "property": "infrared spectrum", "method": {"name": "r²SCAN+rVV10, from the harmonic vibrations at Γ and the Born charges, with the response to a field in r²SCAN", "program": "dft", "known_error": "In our tests of r²SCAN on 200 measured infrared and Raman lines of 41 crystals, half of the frequencies were within 1.6% and nine in ten within 7%, soft ones worst, but no intensity was compared with a measurement."}, "notes": ["By symmetry, the optical modes are 3A1 + 3E, seen in both Raman and infrared spectra.", "Only a few kinds of bond are examined in naming a mode's motion, so it may also stretch others.", "The lines are at their harmonic, transverse frequencies. Stability away from Γ wasn't calculated. Intensities are areas, averaged over directions and for a mole of the formula as it's written. A relative one has the largest as 100. Brackets give the direction of the field that is absorbed. Only the main shares of the kinetic energy are given.", "The values leave out spin–orbit coupling.", "The remaining notes are on the crystal's structure and ground state.", "Without spin–orbit coupling, a narrow gap in r²SCAN+rVV10 of a compound of Sb, Te, Hg or Tl can be too wide as well as too narrow."], "structure": {"cell": {"a": 4.159, "c": 6.765}, "sites": [["Hg", "1a", 0, 0, 0], ["Cd", "1b", "1/3", "2/3", 0.497], ["S", "1a", 0, 0, 0.378], ["S", "1b", "1/3", "2/3", 0.8727]], "relaxed_in": "r²SCAN+rVV10", "starting_structure": "a calculated one, made by putting other elements into a structure from the Materials Project or the Crystallography Open Database and relaxing it with the learned potential PET-OMat"}, "values": {"infrared_active_lines": 6, "strongest_line_cm-1": 193, "its_intensity_km_per_mol": 697, "total_intensity_km_per_mol": 1338, "highest_polar_longitudinal_frequency_cm-1": 297, "lines": [{"frequency_cm-1": 27, "symmetry": "E (⊥ c)", "relative_intensity": 0, "raman_active": true, "kinetic_energy": "Cd 49%, Hg 37%"}, {"frequency_cm-1": 108, "symmetry": "A1 (∥ c)", "relative_intensity": 1, "raman_active": true, "kinetic_energy": "Cd 49%, Hg 43%"}, {"frequency_cm-1": 193, "symmetry": "E (⊥ c)", "relative_intensity": 100, "raman_active": true, "kinetic_energy": "S 88%", "motion": "stretches Hg–S"}, {"frequency_cm-1": 203, "symmetry": "A1 (∥ c)", "relative_intensity": 64, "raman_active": true, "kinetic_energy": "S 78%, Cd 19%", "motion": "stretches Cd–S and Hg–S"}, {"frequency_cm-1": 248, "symmetry": "E (⊥ c)", "relative_intensity": 26, "raman_active": true, "kinetic_energy": "S 82%, Cd 18%", "motion": "stretches Cd–S"}, {"frequency_cm-1": 296, "symmetry": "A1 (∥ c)", "relative_intensity": 0, "raman_active": true, "kinetic_energy": "S 97%", "motion": "stretches Cd–S and Hg–S"}]}, "ground_state": {"method": "r²SCAN+rVV10", "program": "dft", "energy_above_hull_meV_per_atom": 25, "magnetic_order": "none"}, "notes_on_the_results": {"notes": ["The Born charges, as means over directions and each element's atoms, are 2.68 for Hg, 2.22 for Cd and −2.45 for S."]}, "run_times": {"this_property": ["r²SCAN+rVV10 finite-difference Γ-point phonons with their ground state (4 atoms, 450 k-points): 67 s on 4 vCPUs (Intel Xeon Platinum 8488C).", "r²SCAN DFPT permittivity and Born charges with their ground state (4 atoms, 450 k-points, further k-points of its own for the field's response): 26 s on 4 vCPUs (AMD EPYC 9R45).", "Together these used 6.2 vCPU-minutes."]}}